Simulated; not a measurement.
{"film": "amorphous Sn–Zn oxide (Sn:Zn = 1:2)", "defect": "a proton", "series": "Protons in whole cells of amorphous oxides, from film to film", "method": "Plane-wave PAW DFT in our DFT code, at the one k-point (¼, ¼, ¼) and at the film's own fixed lattice. r²SCAN found the structures, with the middle of a smooth cutoff at 330 eV in the searches and then at 540 eV. HSE06, DD-PBE0 and HISS are single points at those structures, at 510 eV. DD-PBE0 has 1/ε∞ = 0.269 of exact exchange, by the film's calculated ε∞, and HISS is a double range-separated hybrid. An even number of electrons was relaxed without spin, and then tested for a lower magnetic state in r²SCAN, but not in the hybrids. \"HSE06, relaxed\" has each structure converged again in HSE06. The search alone was at the k-point (½, ½, ½). A site is named by the metals about its O in the perfect film. The proton was relaxed from three starts on every O, and from more on the lower ones, with no anneal of the film. The hydride was relaxed in holes throughout the cell, and again about the lowest. A minimum or a hop wasn't kept if its atoms that move over 0.5 Å are 20 or more, and form a chain across the cell, and so join their own images. A glass can relax for good when it's disturbed. So at low or limiting minima the defect was undone and the film relaxed, and any gain of over 0.05 eV was added back there, and at each minimum that is nearer to that film than to the first. That test can miss a gain, so a low site may still owe some of its depth to one. It can also find a gain that a form hadn't taken, which puts that form too high. At −1, H was also searched throughout the cell as a hydroxyl beside two electrons that metals trap, mostly by drawing two metals together as the O between them made way, or by making room for a lone pair on any Sn, Sb or Ge. That search was at (¼, ¼, ¼), and passed over any form whose undoing left the glass itself lower. Each such form has its own correction for images. It had no hops, so how fast it arises is unknown. The table's energies are r²SCAN single points at 540 eV on the search's structures. An O's lowest minimum may also be one that the search for hops came upon, and the low sites were searched hardest. The cell's lowest were relaxed again at 540 eV. A formation energy has the Fermi level at the same method's conduction edge, with the atoms at rest, counts O from ½O₂ and H from ½H₂, and has Kumagai and Oba's correction for a charge's images, as the mean over the cell's converged structures at that charge. The level is the Fermi level at which the lowest forms that were found at the two charges tie, wherever they lie in the cell. It's counted from that edge, so one in the gap is negative. Lengths, charges and harmonic wavenumbers are r²SCAN's. A metal counts as bonded to O and to H within 2.6 and 2.35 Å for Sn and 2.5 and 2.25 Å for Zn. A bond to O is broken or made if it passes that by 0.15 Å on both sides.", "film's_making": "The film is modelled by 6 cubic and periodic cells of 154 atoms, with no surface and no hydrogen of their own. They're fully oxidised (Sn at +4, Zn at +2), so no cation dopes them, and they have no carriers. A learned potential cooled each from a melt, at 30 K/ps from 1,900 to 700 K, at no pressure. Its cations began mixed at random, and cells so small can't show whether they would separate. 1 more of this film's cells was dropped for beginning to crystallise. r²SCAN relaxed the cells to zero pressure, though a cube keeps a shear stress, mostly of 1 to 2 GPa, and aged them: it put a vacancy (neutral, and +2) or a proton at each O, or a hydride beside each metal atom, relaxed, undid that and relaxed again, and kept forms that were over 0.04 eV lower with no O–O or metal–metal bond. A wider search can still find lower ones. A sputtered or ALD film isn't made so, and its structure may differ.", "known_errors": "The following tests are of the same methods in amorphous In–Ga–Zn oxides, and not in this film. In six cells of different compositions, r²SCAN's search for the proton went on with more starts at every O and about 70% more hops, which lowered the lowest site in one, by 0.06 eV. An anneal by a learned potential, of 32 ps at up to 900 K, then led to a deeper site in two, by 0.12 and 0.18 eV (9 and 15% of the long-range barrier), or in all six, by up to 0.5, if changes that span the cell count. None of those cells was of lowered density. Some of a site's depth in a hybrid may be a gain of the film's that r²SCAN lacks. The remaining tests were of defects at single sites in such films. Forms in five compositions were relaxed again in cells eight times as large, in r²SCAN at the lower cutoff and with no new search. Some bare vacancies then gave their electrons to the band, and fell by 0.4 to 1.5 eV (30% of r²SCAN's gap or more), so the small cell can hold forms that a film wouldn't. They were all three neutral ones whose filled level lay within 0.3 eV of the conduction edge, three of 13 from there to 0.7, and seven of nine at +1 within 0.6, but none of 13 deeper forms. With electrons kept at the defect, 39 levels moved by 0.05 eV (root mean square; 4% of that gap), and 81 formation energies by 0.06, but 20 others, in which more than five atoms move over 0.5 Å, by 0.18 (15%). At the same structures, 16 r²SCAN levels differed in VASP by 0.04 eV, and 40 formation energies by 0.07 (root mean squares; 3 and 5% of the gap). From each method's conduction edge, 29 levels lay on average 0.57 eV higher in r²SCAN than in the RPA with G₀W₀'s edge, and 0.40 higher in HSE06 (19 and 14% of G₀W₀'s gap). DD-PBE0's and HISS's differed from the RPA's by 2 and 5% of it (root mean squares), though their gaps are 17% wider. Those tests were made before the hydroxyl was searched at −1. With about twice the starts its energy stayed within 0.05 eV at 17 of 24 sites, fell at six, by up to 0.3 eV (about 25% of r²SCAN's gap), and rose at one, by 0.4. A site then also starts from the whole cell's other minima, which lowered about one in eight, by a median of 0.3 eV and up to 1.2. Others may be missed by as much. In cells eight times as large, 20 forms with two electrons trapped beside one H were relaxed again too. Five of the nine whose filled level lay over r²SCAN's conduction edge or within 0.3 eV of it gave them to the band, but none of 11 deeper ones. With their electrons kept, their levels moved by 0.05 eV (root mean square; 3% of r²SCAN's gap). With the hydroxyl, 13 r²SCAN levels differed in VASP by 0.02 eV (2% of the gap), and 11 lay on average 0.57 eV over the RPA's, HSE06's 0.36 over, DD-PBE0's 0.04 under and HISS's 0.06 over (19, 12, 1 and 2% of G₀W₀'s gap). The correction for images puts its whole charge at the H, which by a model of two point charges lowers its level by about 0.02 eV.", "lab_check": "Nothing that this method gives for defects in this film has been checked against measurements. Against six measured amorphous oxides with Sn or Mg, HSE06's gaps were on average 31% too narrow, and HISS's and DD-PBE0's 12 and 15% off (root mean squares). What follows is of the same method in oxides of In, Ga and Zn alone. We found no measured thermodynamic level or formation energy of this defect in an amorphous film, so those and their trends with composition are unchecked. r²SCAN and HSE06 make H a shallow donor in crystalline ZnO, In₂O₃ and β-Ga₂O₃, as H or muonium is observed to be, while DD-PBE0 and HISS put its (+1/−1) level 0.3 eV under β-Ga₂O₃'s conduction edge. In dense amorphous InGaZnO₄ each method makes the lowest H⁺ stabler than the lowest H⁻ up to the conduction edge, in all eight cells, and in HSE06 no neutral atom was stable at any of 58 sites, as measured carriers and muons imply. A hydroxyl beside two trapped electrons, which was searched after that check, is stabler than the cell's lowest H⁺ at the edge in one of them in DD-PBE0 and HISS, and in none in r²SCAN or HSE06. With no bar set, H⁻'s filled level there (at the 50 or so sites where it stood out from the valence band) was on average 27% shallower in HSE06 than a measured state that grows with H but may be OH's, and 3 to 6% deeper in HISS and DD-PBE0. Five of hydrogen's harmonic wavenumbers in crystalline ZnO and In₂O₃ were 5.3% from measured ones in r²SCAN (root mean square, with the stretches' anharmonicity taken out), which just misses our bar of 5%. HSE06's gap of amorphous InGaZnO₄ is 21% under measured ones, and DD-PBE0's and HISS's are 8 to 9% over.", "cell": {"name": "cell 6", "atoms": "Sn22 Zn44 O88", "side_Å": 12.42, "film's_density_g/cm³": 5.98, "defects_per_cm³": "5e+20"}, "table_in_r²SCAN": {"columns": "the O and its metals; and at its lowest minimum, H's distances to that O and to the next in Å, the furthest move of an atom of the film in Å, and the energy. Energies are in eV, over the table's lowest.", "rows": ["66 Sn2Zn 1.007 1.68 0.8 0.85", "67 SnZn3 0.971 2.06 0.9 1.19", "68 SnZn2 0.995 1.78 0.8 0.60", "69 SnZn3 0.987 1.81 0.8 0.32", "70 SnZn3 0.969 2.20 0.8 0.61", "71 Sn2Zn2 0.972 2.25 0.5 0.94", "72 Sn2Zn 0.992 2.00 0.4 1.08", "73 Sn2Zn 0.976 2.07 0.8 0.84", "74 SnZn3 0.973 1.93 1.5 0.81", "75 SnZn2 0.973 2.31 0.8 0.44", "76 SnZn3 0.972 2.29 0.4 1.00", "77 Sn2Zn2 0.978 2.05 1.1 1.32", "78 Sn3 0.999 1.54 0.8 0.63", "79 SnZn3 1.007 1.66 1.0 0.92", "80 Sn3Zn 0.969 2.78 0.4 1.35", "81 SnZn3 0.967 2.81 0.9 0.90", "82 Sn2Zn2 1.013 1.56 0.9 0.86", "83 SnZn3 1.005 1.59 0.8 0.74", "85 Zn4 0.981 1.73 1.0 0.21", "86 Sn2Zn2 1.007 1.57 0.4 1.36", "87 Sn2Zn 0.971 2.33 0.2 0.45", "88 SnZn3 1.017 1.55 1.2 0.55", "89 Zn4 0.977 2.39 0.9 1.03", "90 Sn2Zn 0.970 2.70 0.8 0.73", "91 SnZn3 0.972 2.06 0.9 0.25", "92 Sn2Zn 0.990 1.85 0.8 0.45", "93 Sn2Zn 0.986 1.83 0.9 0.74", "94 SnZn3 1.004 1.59 0.5 0.93", "95 Zn4 0.991 1.71 1.0 0.55", "96 Sn2Zn2 0.972 2.13 0.4 1.14", "97 Sn3Zn 0.967 2.45 0.5 0.96", "98 Sn2Zn 0.979 1.98 0.8 0.35", "99 Sn2Zn2 1.000 1.68 0.4 1.44", "100 Sn2Zn2 1.013 1.65 0.8 1.21", "101 Sn2Zn 0.973 2.35 0.8 0.89", "103 SnZn3 0.968 2.22 0.9 0.54", "104 SnZn2 0.971 2.23 0.8 0.28", "105 SnZn3 0.975 2.09 0.2 0.83", "106 Sn3Zn 0.983 1.91 0.8 1.26", "107 SnZn3 0.985 1.92 0.8 0.54", "108 Sn2Zn2 0.982 1.88 0.8 0.86", "109 Zn4 1.001 1.66 0.5 0.89", "110 Sn2Zn2 0.971 2.46 0.8 1.20", "111 Sn3 1.017 1.57 0.8 0.56", "112 Sn2Zn2 0.986 1.88 0.6 1.13", "113 Sn2Zn2 0.968 2.54 0.4 0.87", "114 SnZn3 1.046 1.50 0.9 1.23", "115 Sn2Zn 0.982 1.88 0.9 0.58", "116 SnZn2 0.969 2.40 0.2 0.61", "117 Zn3 0.973 2.23 0.8 0.12", "118 SnZn3 0.973 2.83 0.8 0.91", "119 Sn2Zn 0.966 2.60 0.5 0.97", "120 Sn2Zn2 0.988 1.74 0.7 0.52", "121 SnZn3 0.998 1.74 0.4 0.93", "122 Sn2Zn 1.069 1.39 1.0 0.60", "123 Zn3 0.997 1.59 0.8 0.00", "124 Zn4 0.969 2.79 0.8 0.62", "125 SnZn2 0.989 1.66 0.5 0.39", "126 Sn2Zn 1.029 1.53 0.8 0.82", "127 SnZn4 0.984 1.81 1.0 0.72", "128 SnZn2 1.079 1.43 0.8 0.62", "129 SnZn2 0.968 2.04 0.4 0.79", "130 SnZn2 0.973 2.50 0.8 0.51", "131 SnZn3 1.007 1.65 0.8 0.77", "132 SnZn3 1.025 1.49 0.9 0.52", "133 SnZn3 0.995 1.87 0.9 1.16", "134 Sn2Zn 1.014 1.64 0.8 0.67", "135 Sn2Zn2 1.027 1.55 0.5 1.13", "136 Zn4 0.972 2.32 1.0 0.84", "137 Sn3Zn 0.983 1.96 0.5 1.53", "138 Zn4 0.981 1.98 1.1 0.98", "139 Zn4 0.969 2.24 1.0 0.82", "140 Sn2Zn 0.998 1.72 0.9 0.55", "141 SnZn3 0.975 2.25 0.5 0.65", "142 Sn2Zn 0.980 2.08 0.6 0.47", "143 SnZn3 0.988 1.77 0.9 0.48", "144 Sn2Zn 0.989 1.90 0.3 0.60", "145 Sn2Zn 0.982 2.09 0.2 0.86", "146 Sn3Zn 0.985 1.95 0.9 0.77", "147 SnZn3 1.018 1.56 0.8 0.43", "148 SnZn3 1.034 1.53 0.6 1.09", "149 Sn2Zn2 0.991 1.76 0.6 1.16", "150 Sn3Zn 0.980 2.24 0.6 1.64", "151 Sn3 0.977 2.37 0.5 0.49", "152 SnZn3 0.978 1.99 0.6 1.08", "153 Sn2Zn 0.998 1.81 0.4 0.74"], "mean_eV": 0.79, "standard_deviation_eV": 0.32, "mean_by_metals_eV": {"SnZn2": "0.53 at 8 sites", "Sn3": "0.56 at 3 sites", "Sn2Zn": "0.70 at 19 sites", "Zn4": "0.74 at 8 sites", "SnZn3": "0.78 at 25 sites", "Sn2Zn2": "1.08 at 14 sites", "Sn3Zn": "1.25 at 6 sites"}}, "O_on_which_no_minimum_was_kept": {"SnZn3": 1, "Sn2Zn": 1}, "cell's_gap_eV": {"r²SCAN": 1.21, "HSE06": 2.34, "DD-PBE0": 3.22, "HISS": 3.26, "HSE06, relaxed": 2.4}, "lowest_at_charge_+1": [{"site": "O 123 (Zn3)", "its_metals_in_the_perfect_film_(and_how_many_O_each_has)": "Zn at 1.86 Å (4 O), Zn at 1.90 Å (4 O), Zn at 1.90 Å (4 O)", "hydrogen_is": "a hydroxyl", "hydrogen": [{"nearest_O_Å": 0.997, "next_O_Å": 1.59, "between_those_O_Å": 2.59, "nearest_O's_metals": "Zn at 1.97 Å (4 O), Zn at 2.00 Å (4 O), Zn at 2.06 Å (5 O)", "Bader_charge_e": 0.62}], "H's_wavenumbers_cm⁻¹": [3059, 1219, 1006], "film's_change": {"furthest_move": "Zn by 0.79 Å", "move_over_0.5_Å": "1 Zn", "bonds_broken": "1 Zn–O", "bonds_made": "1 Zn–O"}, "atoms_within_3.5_Å_xyz": "H 0.00 0.00 0.00; O -0.44 0.08 -0.89; O 0.83 -0.24 1.34; Zn -2.25 0.49 -0.14; Zn 0.30 1.75 -1.65; Zn 0.27 -1.51 -2.01; Sn 2.53 -0.26 0.11; Zn -0.87 -0.93 2.31; O -1.90 0.68 1.79; O 2.08 1.45 -0.95; O 2.09 -1.58 -1.27; O -3.08 -1.20 -0.47", "formation_energy_eV": {"r²SCAN": -1.16, "HSE06": -0.99, "DD-PBE0": -0.61, "HISS": -0.63, "HSE06, relaxed": -0.93}}, {"site": "O 123 (Zn3)", "its_metals_in_the_perfect_film_(and_how_many_O_each_has)": "Zn at 1.86 Å (4 O), Zn at 1.90 Å (4 O), Zn at 1.90 Å (4 O)", "hydrogen_is": "a hydroxyl", "hydrogen": [{"nearest_O_Å": 0.996, "next_O_Å": 1.6, "between_those_O_Å": 2.59, "nearest_O's_metals": "Zn at 1.97 Å (4 O), Zn at 2.00 Å (4 O), Zn at 2.07 Å (5 O)", "Bader_charge_e": 0.62}], "H's_wavenumbers_cm⁻¹": [3061, 1220, 996], "film's_change": {"furthest_move": "Zn by 0.25 Å"}, "atoms_within_3.5_Å_xyz": "H 0.00 0.00 0.00; O -0.43 0.08 -0.89; O 0.83 -0.22 1.34; Zn -2.24 0.49 -0.15; Zn 0.31 1.74 -1.66; Sn 2.52 -0.24 0.10; Zn 0.26 -1.50 -2.03; Zn -0.86 -0.92 2.32; O -1.90 0.67 1.78; O 2.08 1.49 -0.94; O 2.07 -1.57 -1.28; O -3.08 -1.21 -0.49", "formation_energy_eV": {"r²SCAN": -1.1, "HSE06": -0.94, "DD-PBE0": -0.57, "HISS": -0.59, "HSE06, relaxed": -0.89}}], "lowest_H⁻_at_charge_−1,_from_154_starts": [{"hydrogen_is": "H on metal", "hydrogen": [{"nearest_O_Å": 2.501, "its_metals": "Zn at 1.63 Å (3 O), Zn at 1.86 Å (4 O), Zn at 1.92 Å (5 O)", "Bader_charge_e": -0.44}], "H's_wavenumbers_cm⁻¹": [1598, 904, 698], "film's_change": {"furthest_move": "O by 1.15 Å", "move_over_0.5_Å": "1 O and 1 Zn", "bonds_broken": "2 Zn–O", "bonds_made": "1 Zn–O"}, "atoms_within_3.5_Å_xyz": "H 0.00 0.00 0.00; Zn 1.45 0.27 0.69; Zn -0.95 -0.30 1.57; Zn -1.36 1.12 -0.77; O -2.46 -0.44 -0.15; O 0.83 -0.50 2.57; O -1.89 1.44 1.44; O -0.09 2.72 -0.75; O 2.67 -1.06 0.23; O -0.73 -2.05 -2.05; O -0.56 1.11 -2.77; O 2.09 1.82 1.54; O 2.32 0.58 -2.23; O -1.62 -1.86 2.36; Sn 1.19 2.32 -2.23", "formation_energy_eV": {"r²SCAN": 0.69, "HSE06": 0.5, "DD-PBE0": 0.11, "HISS": 0.04, "HSE06, relaxed": 0.47}}, {"hydrogen_is": "H on metal", "hydrogen": [{"nearest_O_Å": 2.483, "its_metals": "Zn at 1.62 Å (3 O), Zn at 1.89 Å (4 O), Zn at 1.91 Å (5 O)", "Bader_charge_e": -0.45}], "H's_wavenumbers_cm⁻¹": [1622, 866, 702], "film's_change": {"furthest_move": "O by 1.15 Å", "move_over_0.5_Å": "1 O and 2 Zn", "bonds_broken": "3 Zn–O", "bonds_made": "2 Zn–O"}, "atoms_within_3.5_Å_xyz": "H 0.00 0.00 0.00; Zn 1.45 0.22 0.69; Zn -0.96 -0.30 1.60; Zn -1.34 1.15 -0.70; O -2.44 -0.44 -0.11; O 0.83 -0.51 2.58; O -1.87 1.46 1.43; O 0.00 2.79 -0.63; O 2.69 -1.08 0.23; O -0.70 -2.03 -2.02; O -0.53 1.15 -2.68; O 2.05 1.81 1.50; O 2.35 0.61 -2.21; O -1.58 -1.87 2.40; Sn 1.21 2.35 -2.20", "formation_energy_eV": {"r²SCAN": 0.72, "HSE06": 0.56, "DD-PBE0": 0.17, "HISS": 0.13, "HSE06, relaxed": 0.47}}], "level_(+1/−1)_with_H⁻_alone_at_−1,_from_the_conduction_edge_eV": {"r²SCAN": 0.93, "HSE06": 0.75, "DD-PBE0": 0.36, "HISS": 0.34, "HSE06, relaxed": 0.7}, "methods_agree_on_its_sign": true, "lowest_hydroxyls_beside_two_trapped_electrons_at_charge_−1,_from_399_starts": [{"hydrogen_is": "a hydroxyl", "hydrogen": [{"nearest_O_Å": 0.977, "next_O_Å": 2.29, "between_those_O_Å": 3.05, "nearest_O's_metals": "Zn at 2.15 Å (5 O), Sn at 2.27 Å (5 O), Sn at 2.33 Å (6 O)", "Bader_charge_e": 0.6}], "trapped_electrons": {"of_the_highest_filled_level": "Sn with 5 O has 13% (and gains 0.69 e), Sn with 5 O has 8% (and gains 0.47 e)", "closest_of_those_metals": "Sn–Sn at 2.98 Å, against 3.20 in the perfect film"}, "H's_wavenumbers_cm⁻¹": [3569, 919, 733], "film's_change": {"furthest_move": "O by 1.46 Å", "move_over_0.5_Å": "3 O and 3 Zn", "bonds_broken": "2 Sn–O and 4 Zn–O", "bonds_made": "5 Zn–O"}, "atoms_within_3.5_Å_xyz": "H 0.00 0.00 0.00; O -0.89 0.29 -0.28; O 1.10 -2.01 -0.10; Zn -2.10 -1.09 0.84; O 2.51 0.36 0.39; Sn -0.72 0.26 -2.54; O -0.91 -1.03 2.48; Sn -1.68 2.27 0.68; O -0.27 1.96 2.16; Zn 0.27 -2.44 1.68; O -0.81 -1.77 -2.34; O 1.58 0.07 -2.62; Zn 2.09 1.44 2.05; O -1.44 -2.96 0.79; O -3.11 0.80 1.10; O -0.28 3.37 -0.26; Zn 0.61 -2.92 -1.70; Sn 3.00 -1.69 0.28", "formation_energy_eV": {"r²SCAN": 0.12, "HSE06": 0.05, "DD-PBE0": -0.3, "HISS": -0.09, "HSE06, relaxed": 0.01}}, {"hydrogen_is": "a hydroxyl", "hydrogen": [{"nearest_O_Å": 0.987, "next_O_Å": 1.68, "between_those_O_Å": 2.62, "nearest_O's_metals": "Zn at 1.99 Å (5 O), Zn at 2.16 Å (5 O), Zn at 2.17 Å (5 O)", "Bader_charge_e": 0.61}], "trapped_electrons": {"of_the_highest_filled_level": "Sn with 4 O has 30% (and gains 1.06 e)"}, "H's_wavenumbers_cm⁻¹": [3246, 1168, 799], "film's_change": {"furthest_move": "O by 2.63 Å", "move_over_0.5_Å": "4 O, 1 Sn and 2 Zn", "bonds_broken": "3 Sn–O and 1 Zn–O", "bonds_made": "1 Sn–O and 5 Zn–O"}, "atoms_within_3.5_Å_xyz": "H 0.00 0.00 0.00; O -0.96 -0.16 -0.18; O 1.51 0.73 -0.16; Zn -0.63 -1.50 -1.61; Zn 0.41 2.26 0.32; O -0.40 1.51 2.00; Zn -2.11 1.29 0.95; Sn -0.53 -0.57 2.72; Zn 2.62 -0.24 1.07; Zn -2.21 -1.66 0.72; O 1.29 -1.24 -2.30; O -0.61 -2.96 0.05; O 2.19 -2.07 0.39; Sn 2.29 0.57 -2.02; O -1.82 -0.34 -2.78; O -2.71 -0.25 1.97", "formation_energy_eV": {"r²SCAN": 0.38, "HSE06": 0.13, "DD-PBE0": -0.25, "HISS": -0.19, "HSE06, relaxed": 0.08}, "notes": ["Here, in r²SCAN, the highest filled level lies over the conduction edge or within 0.3 eV of it, so in a larger cell the band may take its electrons."]}], "that_level_with_the_lower_of_H⁻_and_a_hydroxyl_beside_two_trapped_electrons_eV": {"r²SCAN": 0.64, "HSE06": 0.52, "DD-PBE0": 0.16, "HISS": 0.22, "HSE06, relaxed": 0.47}, "methods_agree_on_that_one's_sign": true, "notes": ["The defect was undone at 55 minima of charge +1, and the film gained under 0.05 eV at each."], "run_times": ["rough r²SCAN relaxations of a search, in our DFT code, 176 runs (154 to 155 atoms): 78 to 2,018 s each on 4 vCPUs (AMD EPYC, Intel Xeon).", "r²SCAN single points at the search's sites, with the search for lower states, in our DFT code, 4 runs (155 atoms): 53 to 131 s each on one H100.", "r²SCAN relaxation and single point, in our DFT code, 13 runs (154 to 155 atoms): 129 to 1,371 s each on 8 vCPUs (AMD EPYC, Intel Xeon).", "single points in HSE06, DD-PBE0, HISS, with the search for lower states, in our DFT code, 20 runs (154 to 155 atoms): 36 to 67 s each on one H100.", "HSE06 relaxation and single point, in our DFT code, 12 runs (154 to 155 atoms): 20 to 32 s each on one H100.", "single points in r²SCAN, HSE06, DD-PBE0, HISS, with the search for lower states, in our DFT code (154 atoms): 2,787 s on 32 vCPUs (AMD EPYC).", "single points in HSE06, with the search for lower states, in our DFT code (154 atoms): 1,422 s on 32 vCPUs (AMD EPYC).", "the whole cell's rough r²SCAN force constants, by finite differences, in our DFT code, 14 runs (155 atoms): 102 to 143 s each on one H100.", "r²SCAN saddle search and single point, in our DFT code, 8 runs (155 atoms): 212 to 1,317 s each on 8 vCPUs (AMD EPYC, Intel Xeon).", "HSE06 saddle search and single point, in our DFT code, 8 runs (155 atoms): 27 to 76 s each on one H100.", "the molecule H₂ in each method, in our DFT code (2 atoms): 237 s on 8 vCPUs (Intel Xeon).", "r²SCAN force constants by finite differences, in our DFT code, 10 runs (155 atoms): 226 to 1,229 s each on 8 vCPUs (AMD EPYC, Intel Xeon)."]}